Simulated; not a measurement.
{"formula": "Li2NiCl4", "space_group": "Cmmm", "property": "magnetic ground state among collinear orders", "method": {"name": "r²SCAN+U (U = 2.4 eV on Ni)", "program": "dft", "known_error": "On oxides and halides with a U in our tests, it told rightly whether a magnet has a net moment or is an antiferromagnet in 158 of 184, missed measured ordered moments by 0.3 μB on average, and gave an order to 10 of 11 that really have none. Its competing phases and elements may have used any of our builds. Put on one zero, their energies agreed within 0.13 meV per atom in nine of ten, but about one magnetic run in fifty ended in another state."}, "notes": ["The moments are spins alone, and a site's is that within a sphere whose radius is about 0.4 of its atom's shortest bond.", "A label such as Cl1 counts that element's sites, in the structure's order.", "In our tests on five chlorides and bromides, the gap in r²SCAN with a U was up to 1.5 eV too narrow."], "caution": "Some of these results are doubtful; see the notes after them.", "structure": {"cell": {"a": 7.243, "b": 10.202, "c": 3.545}, "sites": [["Li", "4e", 0.25, 0.25, 0], ["Ni", "2c", 0.5, 0, 0.5], ["Cl", "4g", 0.2709, 0, 0], ["Cl", "4j", 0, 0.263, 0.5]], "relaxed_in": "r²SCAN+U (U = 2.4 eV on Ni)", "starting_structure": "a calculated one, made by putting other elements into a structure from the Materials Project or the Crystallography Open Database and relaxing it with the learned potential PET-OMat"}, "values": {"magnetic_order": "antiferromagnetic", "kind_of_order_is_decided_in_this_method": true, "net_moment_μB_per_formula_unit": 0.0, "site_moments_μB": {"Ni": [1.68, -1.68], "Cl1": [0.09, -0.09], "Cl2": [0.04, -0.04]}, "list_of_orders": [{"order": "the ground state's order (spins opposed in none of the Ni–Ni pairs at 3.54 Å and all at 6.26 Å)", "energy_meV_per_magnetic_atom": -1.9}, {"order": "spins opposed in none of the Ni–Ni pairs at 3.54 Å and half at 6.26 Å", "energy_meV_per_magnetic_atom": -1.2}, {"order": "parallel spins", "energy_meV_per_magnetic_atom": 0}, {"order": "spins opposed in half of the Ni–Ni pairs at 3.54 Å and none at 6.26 Å", "energy_meV_per_magnetic_atom": 1.1}, {"order": "spins opposed in all of the Ni–Ni pairs at 3.54 Å and none at 6.26 Å", "energy_meV_per_magnetic_atom": 4.6}]}, "ground_state": {"method": "r²SCAN+U", "program": "dft", "energy_above_hull_meV_per_atom": 0}, "notes_on_the_results": {"notes": ["By their coarse meshes of k-points, the list's energies can be several meV off.", "Spins are parallel out to 3.54 Å, and opposed in all of the Ni–Ni pairs at 6.26 Å and in none at 7.09 Å. The spins form alternating (010) layers, 5.1 Å apart.", "This is the lowest state found from nine collinear starts. The list's distances and energies, per Ni, are from rougher runs with fewer k-points, on the structure relaxed from parallel spins. With the full k-points, and relaxed only where that promised a gain, this state lies 1.9 meV per Ni below parallel spins. Relaxing this order promised next to no gain, so its structure is the one to which the parallel start relaxed. The list leaves out further states, from +1.2 up."]}}